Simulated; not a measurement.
{"formula": "Y4IrTe", "space_group": "Pnma", "property": "electric field gradients and quadrupole couplings", "method": {"name": "r²SCAN", "program": "dft", "known_error": "These runs use the DFT code's usual PAW data, as the ground state did."}, "notes": ["The gradients are for atoms at rest. Vzz is the tensor's principal value of largest size. A coupling is the size of eQVzz/h, for the isotope's tabulated quadrupole moment Q (Stone, IAEA, INDC(NDS)-0833, 2021). A site's number counts its element's sites in the structure's order.", "Spin–orbit coupling is left out, which can move the gradients at and beside Ir and Te. In our tests it moved some heavy elements' by next to nothing, and Bi's in Bi₂Se₃ by over half.", "The gradients are those of the magnetic state, whose order, uneven filling of the orbitals or slight distortion can give a site a gradient or an asymmetry that the structure's symmetry forbids. Where it makes a site's atoms differ, the largest is given. An NQR line leaves out the hyperfine field of that order, which would split it."], "caution": "Some of these results are doubtful; see the notes after them.", "structure": {"cell": {"a": 8.109, "b": 4.051, "c": 19.483}, "sites": [["Y", "4c", 0.0006, 0.25, 0.0677], ["Y", "4c", 0.3541, 0.25, 0.1453], ["Y", "4c", 0.3621, 0.25, 0.9515], ["Y", "4c", 0.4612, 0.25, 0.715], ["Ir", "4c", 0.2433, 0.25, 0.5473], ["Te", "4c", 0.2373, 0.25, 0.3091]], "relaxed_in": "r²SCAN", "starting_structure": "a calculated one from the Alexandria database"}, "values": {"sites": {"Y1": {"Vzz_1e21_V_per_m2": 4.04, "asymmetry": 0.17}, "Y2": {"Vzz_1e21_V_per_m2": -7.23, "asymmetry": 0.95}, "Y3": {"Vzz_1e21_V_per_m2": 5.5, "asymmetry": 0.46}, "Y4": {"Vzz_1e21_V_per_m2": 2.94, "asymmetry": 0.56}, "Ir": {"Vzz_1e21_V_per_m2": 19.9, "asymmetry": 0.18, "Vzz_axis": "along b", "isotope": "191Ir", "quadrupole_coupling_size_MHz": 393, "highest_NQR_line_MHz": 197}, "Te": {"Vzz_1e21_V_per_m2": -8.13, "asymmetry": 0.72}}}, "ground_state": {"method": "r²SCAN", "program": "dft", "energy_above_hull_meV_per_atom": 21, "magnetic_order": "ferromagnetic", "kind_of_order_is_decided_in_this_method": false}, "notes_on_the_results": {"notes": ["By Löwdin's projections in the DFT code, Ir's d orbitals hold 8.11 electrons, and dxy + dx²−y² − (dxz + dyz)/2 − dz² is 0.00, with z along the axis of Vzz. These counts move charge from anions to cations, so they compare only between sites with like neighbours, and to about 0.03 electron. A positive imbalance makes Vzz more positive, but uneven p orbitals, which aren't counted, often outweigh it.", "The gradient at Ir is less sure than the known error says.", "At Y1, Y2, Y3, Y4 and Te, a coarser mesh of k-points may change the gradient by up to a quarter, or by 0.04 × 10²¹ V/m² where it is small.", "Where the asymmetry is near 1, Vzz's sign and axis say little.", "The remaining notes are on the crystal's structure and ground state.", "The magnetic order is undecided, since the lowest states are too close to rank with confidence. DFT often gives a metal weak moments that the real one lacks, so this one's may not be real."]}, "run_times": {"this_property": ["r²SCAN single point with electric field gradients (24 atoms, 336 k-points, spin-polarised): 4.4 min on 16 vCPUs (Intel Xeon).", "r²SCAN single point with electric field gradients on a coarser k-mesh as a check (24 atoms, 140 k-points, spin-polarised): 2.5 min on 16 vCPUs (Intel Xeon).", "r²SCAN single point (24 atoms, 140 k-points, spin-polarised): 2.0 min on 16 vCPUs (Intel Xeon).", "Together these used 2.4 vCPU-hours."]}}